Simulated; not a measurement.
{"fragment": "Mo((CH3)3CN)", "formula": "MoC4H9N", "face": "hexagonal MoSi₂(10-11)", "about": "Part of a network of reactions for the thermal atomic layer deposition of MoSi2 on itself. The slab was cut from the crystal at rev-vdW-DF2's lattice (a = 4.612, c = 6.600 Å), and is 6.8 Å thick, with its lowest 45% of atoms held and Si outermost. In rev-vdW-DF2 it had the lowest surface energy, by only 0.7%, of 24 endings of 6 low-index faces that aren't polar, each in its smallest cell, at chemical potentials midway between those of the film's equilibria with its two neighbouring solids. In rev-vdW-DF2's tests of this slab with Cl, CO and an adatom, a finer k-mesh than the energies' moved an energy of adsorption by up to 0.02 eV (1.5%), a wider cell (where the site was the same) by 0.02 eV (1.3%), and more held layers by 0.03 eV (2.0%), where the percentages are of those energies' mean size. The solid MoSi2 of a cycle's reactions is the usual form, against which this one's static energy is +0.028 eV an atom in rev-vdW-DF2. The film is taken to be this form of the crystal, though it may grow in another, or be amorphous.", "method": "Plane-wave PAW DFT. rev-vdW-DF2 made the structures and vibrations, from starts that learned potentials proposed, and r²SCAN+rVV10, optB88-vdW and RPBE are single points on those structures. optB88-vdW is close kin to rev-vdW-DF2, so their agreement shows little, and RPBE has no dispersion, so it binds large fragments too weakly. A star marks what is adsorbed. Each fragment is alone in its cell on a clean face, where a film that grows is crowded and rough. Energies are electronic, with no zero-point energy unless they say so. The slab is Mo18Si42, with its lowest 27 atoms held, in a cell of 1.07 nm² by 25 Å, with a dipole correction. Its k-mesh is 2×2 shifted for structures and 3×3 for energies, which are extrapolated from a Gaussian smearing of 0.2 eV. Each energy had a search for lower electronic states. rev-vdW-DF2's also tested for a magnet, and the other methods have spin only where it found one. Free molecules and solids were relaxed in rev-vdW-DF2 too, in cells and meshes of their own, and each method has one cutoff for them and the slab. Atoms count as bonded within 1.22 times the sum of their covalent radii plus 0.1 Å, and hollows of different stacking aren't told apart. Wavenumbers are with the slab held still, so by the reduced mass the stretch of a bond to one of its atoms is too low, by up to about half where that atom is much the lighter.", "search": "The learned potential PET-MAD relaxed 112 starts, which were made by docking it at random sites. It then tried 96 changes to the lowest. Another learned potential relaxed 144 more starts. DFT relaxed 5 of the proposed structures.", "known_errors": ["Against 9 binding energies of H, O and small molecules on Ru, Rh and Ir, derived from measurements, the mean absolute error was 0.33 eV (29% of the mean size) in rev-vdW-DF2, 0.49 (43%) in r²SCAN+rVV10, 0.33 (29%) in optB88-vdW and 0.29 (25%) in RPBE. In rev-vdW-DF2, all of them were too strong. RPBE's error is mostly that of NH₃ and two alkanes, which it binds too weakly or not at all. In rev-vdW-DF2, 7 differences between them of over 0.2 eV (0.61 on average) were 25% off, and 100% had the right sign. So rev-vdW-DF2 missed our pass mark (0.2 eV and 25%, with differences under 50% off and 85% right in sign). Trends between faces are barely tested. No measured case had a halogen, a precursor or a large ligand, or was on Mo or a compound.", "In all 26 whole reactions that were checked against tabulated enthalpies (of metal halides, carbonyls and RuO₄), all four methods put the way from the gaseous precursor to the film too far uphill, by a mean 1.6 to 1.9 eV a molecule (47% to 57% of the mean size). Their spread doesn't show this error, and how it's shared among the steps is unknown.", "A random 75 early fragments were searched again, about three times as hard and from another seed. In rev-vdW-DF2 that found a state over 0.1 eV lower (3% of a mean formation energy) in 6 of them, by at most 0.8 eV. The larger ones among them had had about 50 to 65 starts on PET-MAD, where later ones have 112."], "formation_energy_eV": {"reaction": "Mo(solid) + 4 CH4(g) + NH3(g) → Mo((CH3)3CN)* + 5 H2(g)", "rev-vdW-DF2": 2.25, "r²SCAN+rVV10": 2.34, "optB88-vdW": 2.15, "RPBE": 3.86, "range": "1.71 eV, 65% of their mean size (0.19 eV without RPBE)", "signs": "agree"}, "in_rev-vdW-DF2": {"bonded": "Mo to 2 Mo and 4 Si; N to 2 Si", "bonds_to_the_slab_Å": {"Mo1–Si(s)": [2.36, 2.4, 2.41, 3.09], "Mo1–Mo(s)": [2.6, 3.39], "N15–Si(s)": [1.83, 1.93]}, "own_bonds_Å": {"C2–C6": 1.53, "C6–C7": 1.53, "C6–C11": 1.54, "Mo1–N15": 2.28, "C6–N15": 1.5}, "bader_charge_e": -1.06, "bader_charges_e": {"Mo1": 0.3, "C2": 0.01, "C6": 0.34, "C7": 0.01, "C11": -0.04, "N15": -1.71}, "work_function_eV": {"clean": 5.07, "with_it": 3.68}, "d_band_centre_of_the_bonded_atoms_when_clean_eV": -0.2, "largest_move_of_a_slab_atom_Å": 0.39, "wavenumbers_cm-1": "43 68 78 160 189 216 222 234 246 257 291 353 370 374 479 521 588 760 888 894 909 923 998 1009 1160 1206 1213 1322 1349 1372 1405 1421 1427 1443 1448 1477 2709 2919 2927 2932 2995 2997 3000 3003 3008", "poses_and_their_eV_above_it_on_the_structures_mesh": [["Mo to 2 Mo and 4 Si; N to 2 Si", 0.0], ["Mo to 2 Mo and 3 Si; N to 1 Mo and 1 Si", 0.35], ["Mo to 1 Mo and 4 Si; N to 2 Si", 0.65]], "structure_Å": "Mo1 0.00 0.00 0.68; C2 2.63 2.52 3.06; H3 2.87 3.49 2.60; H4 3.42 1.81 2.77; H5 2.65 2.64 4.16; C6 1.25 2.04 2.60; C7 0.16 3.01 3.06; H8 0.37 4.03 2.69; H9 0.12 3.05 4.16; H10 -0.82 2.70 2.68; C11 0.96 0.63 3.13; H12 1.68 -0.11 2.74; H13 -0.10 0.31 2.89; H14 0.99 0.57 4.23; N15 1.19 1.89 1.11; Mo(s) -1.23 -1.10 -2.28; Mo(s) 1.66 -0.69 -1.20; Si(s) -0.29 1.15 -1.37; Si(s) -2.33 -0.10 0.07; Si(s) 2.68 1.38 0.00; Si(s) -0.60 -2.26 0.12; Si(s) 0.79 3.22 -0.09"}, "run_times": ["a search for a fragment's poses with the learned potential PET-MAD (75 atoms): 687 s on 16 vCPUs (AMD EPYC).", "relaxations with a learned potential, and not DFT (75 atoms): 25 s on one shared H100.", "rev-vdW-DF2 relaxation of a slab, 6 runs (60 to 75 atoms): 35 to 596 s each on 16 vCPUs (AMD EPYC, Intel Xeon).", "rev-vdW-DF2 single point on a slab, with a search for lower electronic states, 3 runs (60 to 75 atoms): 21 to 165 s each on 16 vCPUs (AMD EPYC, Intel Xeon).", "r²SCAN+rVV10 single point on a slab, with a search for lower electronic states, 2 runs (60 to 75 atoms): 83 to 94 s each on 16 vCPUs (AMD EPYC, Intel Xeon).", "optB88-vdW single point on a slab, with a search for lower electronic states, 2 runs (60 to 75 atoms): 38 to 62 s each on 16 vCPUs (Intel Xeon).", "RPBE single point on a slab, with a search for lower electronic states, 2 runs (60 to 75 atoms): 21 to 33 s each on 16 vCPUs (AMD EPYC, Intel Xeon).", "rev-vdW-DF2 force constants of an adsorbate by finite differences in the DFT code, 3 runs (75 atoms): 294 to 589 s each on 16 vCPUs (AMD EPYC, Intel Xeon)."]}